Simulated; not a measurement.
{"fragment": "Rh(acac)(cod)", "formula": "RhC13H19O2", "covered_by": "acac*, 1 in the cell, or 0.6 a nm²", "abbreviations": {"acac": "acetylacetonate, C5H7O2", "cod": "1,5-cyclooctadiene, C8H12"}, "face": "Rh(111)", "about": "Part of a network of reactions for the thermal atomic layer deposition of Rh on itself. The slab was cut from the crystal at rev-vdW-DF2's lattice (a = 3.811 Å), and is 6.6 Å thick, with its lowest 50% of atoms held. In rev-vdW-DF2's tests of this slab with Cl, CO and an adatom, a finer k-mesh than the energies' moved an energy of adsorption by up to 0.01 eV (0.6%), a wider cell (where the site was the same) by 0.04 eV (2.1%), and more held layers by 0.06 eV (3.0%), where the percentages are of those energies' mean size. The clean slab has no moment in rev-vdW-DF2, but r²SCAN+rVV10 has a magnetic state that is 3 meV an atom lower, which isn't used.", "method": "Plane-wave PAW DFT in our DFT code. rev-vdW-DF2 made the structures and vibrations, from starts that learned potentials proposed, and r²SCAN+rVV10, optB88-vdW and RPBE are single points on those structures. optB88-vdW is close kin to rev-vdW-DF2, so their agreement shows little. RPBE has no dispersion, so it binds large fragments too weakly, to the slab and to each other. A star marks what is adsorbed. Energies are electronic, with no zero-point energy unless they say so. PET-MAD ran with D3 dispersion. The slab is Rh100, with its lowest 50 atoms held, in a cell of 1.57 nm² by 27.5 Å, with a dipole correction. Its k-mesh is 2×2 shifted for structures and 3×3 for energies, which are extrapolated from a Gaussian smearing of 0.2 eV. Each energy had a search for lower electronic states. rev-vdW-DF2's also tested for a magnet, and the other methods have spin only where it found one. In a bond or a structure the slab's atoms are marked (s) and the layer's (l), and z is from the slab's highest atom under the layer alone. Atoms count as bonded within 1.22 times the sum of their covalent radii plus 0.1 Å, and hollows of different stacking aren't told apart. Wavenumbers are with the slab held still, so by the reduced mass the stretch of a bond to one of its atoms is too low, by up to about half where that atom is much the lighter. The layer is held still too, so the stretch of a heavy atom's bond to one of its light atoms can be several times too low. The layer's copies are spectators, and whatever the equation names is added to them. Every structure has that same count, which stay whole on the slab but are arranged anew, and its energy is taken against the layer alone, as its own search arranged it, which needn't be the lowest way. What is added can squeeze the spectators into the rest of a small cell, which can cost more than on a wide face at this coverage. Only a metal atom that is added, bare or in a complex, may bond to spectators, and not if one of its ligands is their like. Any other bond to one counts as another species, and so as another step. Whether such a layer would form, or last at a process's temperature, isn't tested here.", "the_layer_alone_in_rev-vdW-DF2": {"copies_by_their_bonds": {"C to 1 Rh (×3); O to 1 Rh; O to 2 Rh": 1}}, "known_errors": ["Against 9 binding energies of H, O and small molecules on Ru, Rh and Ir, derived from measurements, the mean absolute error was 0.33 eV (29% of the mean size) in rev-vdW-DF2, 0.49 (43%) in r²SCAN+rVV10, 0.33 (29%) in optB88-vdW and 0.29 (25%) in RPBE. In rev-vdW-DF2, all of them were too strong. RPBE's error is mostly that of NH₃ and two alkanes, which it binds too weakly or not at all. In rev-vdW-DF2, 7 differences between them of over 0.2 eV (0.61 on average) were 25% off, and 100% had the right sign. So rev-vdW-DF2 missed our pass mark (0.2 eV and 25%, with differences under 50% off and 85% right in sign). Trends between faces are barely tested. No measured case had a halogen, a precursor or a large ligand, or was on Mo or a compound.", "In all 26 whole reactions that were checked against tabulated enthalpies (of metal halides, carbonyls and RuO₄), all four methods put the way from the gaseous precursor to the film too far uphill, by a mean 1.6 to 1.9 eV a molecule (47% to 57% of the mean size). Their spread doesn't show this error, and how it's shared among the steps is unknown.", "That check is of clean faces. Among spectators only two values were checked, water's binding among O on Ru and CO's barrier to burning among O on Rh (with 0.44 of a layer, against the measured 0.5), and the mean absolute error was 0.18 eV (20% of the mean size) in rev-vdW-DF2, 0.33 (37%) in r²SCAN+rVV10, 0.18 (21%) in optB88-vdW and 0.27 (30%) in RPBE. These are too few for a pass.", "A lower arrangement may exist. A fragment that is no step's reactant has seldom had such a start.", "Of 161 random states and tops on covered faces, a search twice as long from another seed found one lower by over 0.1 eV for 29 (18%), by 1.12 eV at most, and only a higher one for 25. It found one for 1 of the 2 that had none.", "In 14 random cases with no spin in the narrower cells, VASP's r²SCAN+rVV10 gave the saddles' heights over their two ends within 0.008 eV of this program's on average (1.0% of their mean size), and 0.04 eV at worst."], "search": "The learned potential PET-MAD relaxed 56 starts, and then 32 changes to the lowest. The starts brought the free molecule down onto the layer or into a hole in it, or took its poses from the clean face, so a lower form may lie behind a barrier. Another learned potential relaxed the lowest again. DFT relaxed 5 of the proposed structures.", "reaction": "Rh(acac)(cod)(g) → Rh(acac)(cod)*", "its_energy_eV": {"covered": {"rev-vdW-DF2": -2.65, "r²SCAN+rVV10": -3.34, "optB88-vdW": -2.76, "RPBE": 0.68, "range": "4.02 eV, 171% of their mean size (0.69 eV without RPBE)", "signs": "differ, but only by RPBE's"}, "clean": {"rev-vdW-DF2": -2.69, "r²SCAN+rVV10": -3.38, "optB88-vdW": -2.74, "RPBE": 0.5}}, "rise_from_the_clean_face_eV": {"rev-vdW-DF2": 0.03, "r²SCAN+rVV10": 0.03, "optB88-vdW": -0.02, "RPBE": 0.18, "range": "0.20 eV, of values near zero (0.05 eV without RPBE)", "signs": "too near zero to tell"}, "entrance": "PET-MAD pressed the molecule through the layer onto the slab and lifted it off in several ways, and DFT relaxed only the highest point of the lowest one or two, with the height of its centre held and springs that keep its bonds from stretching far, which can raise it. A point whose layer then moved by over 0.8 Å is passed over, so the easiest way in may be lower. It lay 5.6 Å from the slab, and at -0.19 eV against the free molecule in rev-vdW-DF2. So no clear barrier over the gas was seen, but the potential may hide one further in.", "in_rev-vdW-DF2": {"bonded": "Rh to 2 Rh; C to 1 Rh (×3); O to 1 Rh (×2)", "bonded_on_the_clean_face": "Rh to 2 Rh; C to 1 Rh (×3); O to 1 Rh (×2)", "bonds_to_the_slab_Å": {"Rh1–Rh(s)": [2.99, 3.01], "C6–Rh(s)": [2.2], "O7–Rh(s)": [2.14], "C8–Rh(s)": [2.16], "C10–Rh(s)": [2.15], "O15–Rh(s)": [2.1]}, "own_bonds_Å": {"C2–C6": 1.51, "Rh1–O7": 2.1, "C6–O7": 1.37, "C6–C8": 1.44, "C8–C10": 1.47, "C10–C11": 1.52, "Rh1–O15": 2.12, "C10–O15": 1.39, "Rh1–C16": 2.12, "Rh1–C18": 2.13, "C16–C18": 1.42, "C18–C20": 1.51, "C20–C23": 1.54, "Rh1–C26": 2.15, "C23–C26": 1.52, "Rh1–C28": 2.11, "C26–C28": 1.41, "C28–C30": 1.51, "C16–C33": 1.52, "C30–C33": 1.53}, "bader_charge_e": -0.36, "bader_charges_e": {"Rh1": 0.64, "C2": 0.02, "C6": 0.5, "O7": -1.02, "C8": -0.09, "C10": 0.46, "C11": 0.03, "O15": -0.99, "C16": -0.07, "C18": -0.08, "C20": 0.04, "C23": 0.04, "C26": -0.09, "C28": -0.07, "C30": 0.06, "C33": 0.05}, "work_function_eV": {"the_layer_alone": 4.95, "with_it": 4.0}, "wavenumbers_cm-1": "39 51 68 78 83 98 123 159 164 169 179 187 231 237 243 247 251 263 300 330 344 371 378 385 399 429 452 478 493 498 521 560 565 642 659 688 767 781 792 812 817 825 850 858 867 875 930 944 959 961 983 987 991 993 1000 1049 1052 1074 1137 1142 1155 1167 1188 1190 1213 1223 1247 1262 1283 1299 1316 1335 1338 1345 1345 1384 1387 1391 1411 1417 1418 1420 1421 1439 1451 1466 2773 2845 2871 2877 2885 2895 2899 2926 2933 2942 2946 2951 2986 2994 3011 3017 3021 3024 3049", "to_the_nearest_spectators_Å": ["H13–H(l) 2.25"], "structure_Å": "Rh1 0.00 0.00 2.51; C2 -1.95 3.71 2.69; H3 -1.68 3.59 3.75; H4 -1.22 4.43 2.26; H5 -2.96 4.13 2.62; C6 -1.84 2.37 2.01; O7 -0.54 1.95 1.94; C8 -3.00 1.51 1.99; H9 -3.90 1.98 2.40; C10 -3.09 0.04 1.92; C11 -4.01 -0.60 2.94; H12 -3.55 -0.51 3.95; H13 -4.14 -1.67 2.72; H14 -4.99 -0.12 2.95; O15 -1.89 -0.65 1.79; C16 1.03 0.85 4.15; H17 0.58 1.84 4.28; C18 1.94 0.67 3.08; H19 2.18 1.55 2.46; C20 2.97 -0.43 3.07; H21 3.74 -0.24 3.85; H22 3.51 -0.37 2.11; C23 2.37 -1.84 3.22; H24 2.89 -2.52 2.52; H25 2.56 -2.25 4.23; C26 0.88 -1.92 2.93; H27 0.61 -2.63 2.13; C28 -0.16 -1.64 3.84; H29 -1.13 -2.11 3.62; C30 -0.01 -1.16 5.26; H31 -0.99 -0.77 5.60; H32 0.23 -2.01 5.93; C33 1.04 -0.04 5.38; H34 2.05 -0.48 5.51; H35 0.85 0.56 6.28; Rh(s) -1.29 -0.28 -0.18; Rh(s) 1.41 -0.22 -0.14; Rh(s) -2.66 2.19 -0.03; Rh(s) 0.04 2.11 -0.11; Rh(s) -3.97 -0.19 -0.03; H(l) -5.15 -3.67 2.59"}, "run_times": ["a search for a fragment's layers with the learned potential PET-MAD (226 atoms): 5,466 s on 16 vCPUs (AMD EPYC).", "anneals by molecular dynamics, and relaxations with a learned potential, and not DFT (114 atoms): 126 s on one shared H100.", "relaxations with a learned potential, and not DFT, 2 runs (114 to 149 atoms): 2 to 3 s each on one shared H100.", "rev-vdW-DF2 relaxation of a slab in our DFT code, 10 runs (114 to 149 atoms): 169 to 1,417 s each on 16 vCPUs (AMD EPYC).", "rev-vdW-DF2 single point on a slab in our DFT code, with a search for lower electronic states, 4 runs (114 to 149 atoms): 144 to 1,505 s each on 16 vCPUs (AMD EPYC, Intel Xeon).", "a search for a fragment's poses with the learned potential PET-MAD (135 atoms): 2,110 s on 16 vCPUs (AMD EPYC).", "a search for a fragment's poses among spectators with the learned potential PET-MAD (149 atoms): 2,274 s on 16 vCPUs (Intel Xeon).", "r²SCAN+rVV10 single point on a slab in our DFT code, with a search for lower electronic states, 4 runs (114 to 149 atoms): 376 to 3,263 s each on 16 vCPUs (AMD EPYC, Intel Xeon).", "optB88-vdW single point on a slab in our DFT code, with a search for lower electronic states, 4 runs (114 to 149 atoms): 127 to 560 s each on 16 vCPUs (AMD EPYC, Intel Xeon).", "RPBE single point on a slab in our DFT code, with a search for lower electronic states, 4 runs (114 to 149 atoms): 92 to 181 s each on 16 vCPUs (AMD EPYC, Intel Xeon).", "rev-vdW-DF2 force constants of an adsorbate by finite differences in our DFT code, 6 runs (149 atoms): 1,572 to 6,563 s each on 16 vCPUs (AMD EPYC, Intel Xeon).", "rev-vdW-DF2 relaxation with a molecule's height held in our DFT code, with the learned potential PET-MAD choosing the steps, 2 runs (149 atoms): 464 to 1,793 s each on 16 vCPUs (AMD EPYC, Intel Xeon).", "a run of our DFT code that needed more memory, 2 runs (114 to 149 atoms): 374 to 712 s each on 16 vCPUs (Intel Xeon).", "rev-vdW-DF2 single point on a slab in our DFT code, with a search for lower electronic states, 2 runs (114 to 149 atoms): 883 to 1,112 s each on 32 vCPUs (AMD EPYC, Intel Xeon)."]}